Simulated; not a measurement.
{"formula": "Ta2WMo", "space_group": "P4/mmm", "property": "Bader charges", "method": {"name": "r²SCAN, with Bader's analysis of the density", "program": "our DFT code", "known_error": "In our tests on over 100 crystals, our DFT code's and VASP's mean charges of an element differed by 0.01 e in the median, and by about 0.3 e at most, in perchlorates, where our DFT code's match a calculation with all the electrons."}, "notes": ["A Bader charge is not an oxidation state: in a salt it's usually smaller, and in an alloy it also counts how the atoms share the space.", "Our own script averages the atoms' charges, and gives any maximum of the density on a bond between two like atoms of a non-metal or metalloid to those atoms.", "Electrons between the atoms, as in an electride, count as an atom's unless the density has a maximum there.", "The values leave out spin–orbit coupling."], "values": {"mean_charges_e": {"Ta": 0.63, "W": -0.73, "Mo": -0.53}, "mean_basin_volumes_Å3": {"Ta": 15.1, "W": 19.1, "Mo": 17.6}}, "structure": {"cell": {"a": 3.219, "c": 6.448}, "sites": [["Ta", "2g", 0, 0, 0.2513], ["W", "1c", 0.5, 0.5, 0], ["Mo", "1d", 0.5, 0.5, 0.5]], "relaxed_in": "r²SCAN", "starting_structure": "a calculated one from the Alexandria database"}, "ground_state": {"method": "r²SCAN", "program": "our DFT code", "energy_above_hull_meV_per_atom": 8, "magnetic_order": "none"}, "run_times": {"this_property": ["Our DFT code, r²SCAN single point with Bader charges (4 atoms, 3,150 k-points): 20 s on 4 vCPUs (AMD EPYC)."]}}